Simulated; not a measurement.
{"formula": "Li2O2", "space_group": "C2/m", "property": "Seebeck coefficient against doping and temperature", "of": {"carriers": "holes"}, "method": {"name": "Boltzmann equation at a constant relaxation time, on HSE06's bands with spin–orbit coupling, as our own script fitted them to its levels and r²SCAN's", "program": "The DFT code and BoltzTraP2 26.3.1", "known_error": "In our only tests with gaps over 1 eV in r²SCAN, on three oxides and TiCoSb, whose gaps reach 2.2 eV, it fell short of all 14 measured coefficients, typically by a third."}, "notes": ["BoltzTraP2 interpolated the bands from 749 k-points that symmetry leaves distinct, and misses further points near the edges by about 1 meV.", "Each mass is that of one parabolic band with as many holes and the same conductivity or Seebeck coefficient.", "The values without an axis are for grains of all orientations side by side. In so low a symmetry the axes are the conductivity's principal ones, which are found anew at each doping and temperature.", "While one sign of carrier conducts, the coefficient depends on how the relaxation time changes with energy, and not on its length. The second set of values has scattering in proportion to the density of states, which in doped crystals missed measurements by more, nearly always falling short, and sometimes had the wrong sign.", "Doping only moves the Fermi level in the static crystal's bands, which is crude at 10²¹ per cm³. Phonon drag and polarons are left out, and whether the crystal can be so doped or so heated isn't calculated.", "The remaining notes are on the crystal's structure and ground state.", "The gap in r²SCAN is typically 20 to 30% too narrow, by our tests."], "caution": "Some of these results are doubtful; see the notes after them.", "structure": {"cell": {"a": 5.631, "b": 3.473, "c": 3.885, "beta": 112.48}, "sites": [["Li", "4i", 0.2167, 0, 0.2509], ["O", "4i", 0.1133, 0, 0.6837]], "relaxed_in": "r²SCAN", "starting_structure": "a calculated one from the Alexandria database"}, "values": {"net_doping_per_cm3": [1e+18, 1e+19, 1e+20, 1e+21], "seebeck_coefficient_microvolt_per_K": {"300 K": [679, 481, 287, 130], "600 K": [803, 605, 408, 227], "900 K": [868, 670, 472, 280]}, "seebeck_coefficient_with_scattering_by_density_of_states_microvolt_per_K": {"300 K": [618, 421, 228, 61], "600 K": [712, 514, 317, 136], "900 K": [778, 580, 383, 195]}, "seebeck_coefficient_by_axis_microvolt_per_K": {"best conducting": {"300 K": [677, 479, 285, 127], "600 K": [800, 602, 406, 226], "900 K": [870, 672, 474, 283]}, "second": {"300 K": [673, 475, 280, 116], "600 K": [779, 581, 384, 201], "900 K": [840, 642, 444, 252]}, "third": {"300 K": [727, 530, 339, 201], "600 K": [877, 679, 481, 283], "900 K": [907, 708, 510, 309]}}, "conductivity_over_relaxation_time_1e18_per_ohm_m_s": {"300 K": [0.011, 0.11, 1.1, 11], "600 K": [0.01, 0.1, 1.0, 10], "900 K": [0.0095, 0.095, 0.95, 9.3]}, "conductivity_over_relaxation_time_by_axis_1e18_per_ohm_m_s": {"best conducting": {"300 K": [0.022, 0.22, 2.2, 21], "600 K": [0.02, 0.2, 2.0, 20], "900 K": [0.018, 0.18, 1.8, 18]}, "second": {"300 K": [0.0094, 0.094, 0.93, 8.7], "600 K": [0.0079, 0.079, 0.78, 7.3], "900 K": [0.0063, 0.063, 0.63, 6.0]}, "third": {"300 K": [0.0019, 0.019, 0.19, 2.5], "600 K": [0.0032, 0.032, 0.33, 3.7], "900 K": [0.0038, 0.038, 0.39, 4.0]}}, "fermi_level_below_the_valence_band_top_eV": {"300 K": [-0.14, -0.08, -0.01, 0.08], "600 K": [-0.34, -0.22, -0.1, 0.04], "900 K": [-0.57, -0.39, -0.21, -0.02]}, "conductivity_mass_in_electron_masses": {"300 K": [2.6, 2.6, 2.6, 2.6], "600 K": [2.7, 2.7, 2.7, 2.8], "900 K": [3.0, 3.0, 3.0, 3.0]}, "seebeck_mass_in_electron_masses": {"300 K": [4.2, 4.2, 4.2, 5.0], "600 K": [5.5, 5.5, 5.6, 6.0], "900 K": [6.1, 6.1, 6.1, 6.2]}, "highest_power_factor_over_relaxation_time_1e10_W_per_m_K2_s": {"300 K": 18, "600 K": 52, "900 K": 73}, "doping_at_that_power_factor_per_cm3": {"300 K": 1e+21, "600 K": 1e+21, "900 K": 1e+21}, "seebeck_coefficient_at_that_power_factor_microvolt_per_K": {"300 K": 130, "600 K": 227, "900 K": 280}, "gap_of_these_bands_eV": 4.9}, "ground_state": {"method": "r²SCAN", "program": "dft", "energy_above_hull_meV_per_atom": 22, "magnetic_order": "none"}, "notes_on_the_results": {"notes": ["The bands are r²SCAN's, corrected by a fit to HSE06's own levels at 94 k-points. Near the edges the fit misses a point that is left out of it by about 4 meV, on average.", "The bands have a gap of 4.90 eV, against a gap of 3.28 eV in r²SCAN with spin–orbit coupling.", "Within 0.3 eV of their top, the valence bands have maxima at the zone-boundary point k = (1, 0, 0) (one valley) and at a point near k = (1, 0.26, −0.5) (2 valleys, 0.12 eV lower). Here k is in the reciprocal axes of the conventional cell. Valleys with a barrier of under 15 meV between them count as one.", "The highest power factor is sought among the dopings of 10¹⁷ to 10²¹ per cm³ that give the coefficient the carriers' own sign, and leave the Fermi level within 0.5 eV of the gap. At 300, 600 and 900 K it is still rising at one of those limits.", "The remaining notes are on the crystal's structure and ground state.", "The crystal lies 22 meV per atom above another structure of this formula, one from the Materials Project in space group P6_3/mmc."]}, "run_times": {"this_property": ["r²SCAN+SOC single point with band energies, 2 runs (4 atoms, 245 k-points): 5 s (bands at 300 k-points) and 7 s (bands at 301 k-points) on 16 vCPUs (AMD EPYC).", "r²SCAN+SOC single point with band energies, 4 runs (4 atoms, 245 k-points): from 6 s (bands at 10 k-points) to 12 s (bands at 122 k-points) on 4 vCPUs (AMD EPYC), summing to 33 s.", "Gaussian-process model of a hybrid's correction to the bands, 3 runs: 1 s each on 4 vCPUs (AMD EPYC), summing to 3 s.", "HSE06+SOC single point with band energies, 2 runs (4 atoms, 144 k-points, light settings): 9 s (bands at 20 k-points) and 10 s (bands at 28 k-points) on 16 vCPUs (AMD EPYC).", "BoltzTraP2, band interpolation and Boltzmann transport (4 atoms, 3 bands, 749 irreducible k-points): 20 s on 4 vCPUs (AMD EPYC).", "BoltzTraP2, band interpolation and search for valleys (4 atoms, 3 bands, 749 irreducible k-points): 16 s on 4 vCPUs (AMD EPYC).", "Together these used 13 vCPU-minutes."]}}